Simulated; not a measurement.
{"formula": "Ba2PtZn6", "space_group": "P-3m1", "property": "relaxed structure and formation energy", "method": {"name": "r²SCAN", "program": "dft", "known_error": "On alloys and other crystals with few anions or none in our tests, it missed measured formation enthalpies by 0.05 eV per atom and volumes by 1.5% on average. Its competing phases and elements may have used any of our builds. Put on one zero, their energies agreed within 0.13 meV per atom in nine of ten, but about one magnetic run in fifty ended in another state."}, "notes": ["A learned potential took the relaxation's first steps, and DFT finished it. No distortion of lower symmetry was looked for, except any that an order of spins or orbitals brings, so the crystal may be unstable against one.", "The values with spin–orbit coupling rest on a further run, with no atom moved. All the others leave it out.", "The hull is built from a list of measured and predicted phases of these elements, in the same method. Most of those were relaxed by a learned potential and then loosely by DFT, which in a few left the potential's cell as it was.", "In our tests the cohesive energies of 22 transition metals missed by 0.4 eV per atom on average, and a compound carries its elements' errors in proportion.", "The states at the Fermi level are averaged over about 0.1 eV.", "The formation energy is relative to bcc Ba, fcc Pt and hcp Zn.", "Our list of phases has no other structure of this formula, so none was compared."], "values": {"formation_energy_eV_per_atom": -0.286, "energy_above_hull_meV_per_atom": 134, "cohesive_energy_eV_per_atom": 2.35, "band_gap_eV": 0.0, "states_at_fermi_level_per_eV_per_atom": 0.54, "unenhanced_sommerfeld_coefficient_mJ_per_K2_per_mol_of_atoms": 1.28, "density_g_per_cm3": 7.02, "volume_Å3_per_atom": 22.66, "magnetic_order": "none", "formation_energy_with_spin_orbit_eV_per_atom": -0.28, "band_gap_with_spin_orbit_eV": 0.0, "states_at_fermi_level_with_spin_orbit_per_eV_per_atom": 0.54, "dimensions_of_bonding": 3, "is_polar": false, "nearest_neighbours_Å": {"Pt–Zn": 2.59, "Ba–Zn": 3.31}, "neighbours": {"Ba": "12 Zn (6 at 3.31, 3 at 3.53 and 3 at 3.55 Å) and 3 Pt at 3.78 Å", "Pt": "6 Zn at 2.59 Å and 6 Ba at 3.78 Å", "Zn": "1 Pt at 2.59 Å, 4 Zn (2 at 2.61 and 2 at 2.93 Å) and 4 Ba (2 at 3.31, 1 at 3.53 and 1 at 3.55 Å) [2 more Zn at 3.38 Å]"}, "lowest_mixture_of_other_formulas": [{"formula": "BaZn5", "space_group": "Cmcm", "share_of_atoms": 0.667, "formation_energy_eV_per_atom": -0.26, "structure_is_from": "the Materials Project"}, {"formula": "BaPtZn", "space_group": "P6_3/mmc", "share_of_atoms": 0.333, "formation_energy_eV_per_atom": -0.738, "structure_is_from": "OQMD"}], "energy_above_that_mixture_meV_per_atom": 134}, "structure": {"cell": {"a": 6.314, "c": 5.906}, "sites": [["Ba", "2d", "1/3", "2/3", 0.1665], ["Pt", "1a", 0, 0, 0], ["Zn", "6i", 0.1547, 0.8453, 0.6677]], "relaxed_in": "r²SCAN", "before_relaxation": {"source": "a calculated one from the Alexandria database", "space_group": "P-3m1", "cell": {"a": 6.269, "c": 6.103}, "sites": [["Ba", "2d", "1/3", "2/3", 0.1593], ["Pt", "1a", 0, 0, 0], ["Zn", "6i", 0.1574, 0.8426, 0.6668]]}}, "notes_on_the_results": {"notes": ["No lower state came from starting with parallel spins."]}, "run_times": {"relaxation_and_ground_state": ["The learned potential PET-MAD, first guess at the structure, which DFT may not use (9 atoms): 13 s on 4 vCPUs (AMD EPYC).", "r²SCAN single point, 5 runs (9 atoms): from 8 s (180 k-points, light settings) to 21 s (486 k-points) on 4 vCPUs (Intel Xeon), summing to 74 s.", "r²SCAN relaxation, 2 runs (9 atoms, 5 steps): 7 s (180 k-points) and 8 s (486 k-points) on 16 vCPUs (AMD EPYC).", "r²SCAN single point with band energies (9 atoms, 336 k-points, bands at 143 k-points): 7 s on 16 vCPUs (AMD EPYC).", "r²SCAN single point with density of states (9 atoms, 5×5×5 k-mesh, 10×10×10 k-mesh for the density of states): 23 s on 16 vCPUs (Intel Xeon).", "r²SCAN+SOC single point with density of states (9 atoms, 5×5×5 k-mesh, 10×10×10 k-mesh for the density of states): 15 s on 16 vCPUs (AMD EPYC).", "Together these used 22 vCPU-minutes."]}}